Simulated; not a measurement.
{"formula": "K5ThF9", "space_group": "Cmc2_1", "property": "band gap", "method": {"name": "HSE06, without phonons or spin–orbit coupling, but for the values that name the coupling", "program": "dft"}, "notes": ["The change that spin–orbit coupling makes to the gap is from HSE06 made self-consistent with it.", "Coordinates of k are in the reciprocal axes of the conventional cell."], "structure": {"cell": {"a": 7.865, "b": 12.745, "c": 10.553}, "sites": [["K", "4a", 0, 0.0779, 0], ["K", "8b", 0.2406, 0.1398, 0.3432], ["K", "8b", 0.2487, 0.3979, 0.1895], ["Th", "4a", 0, 0.338, 0.5421], ["F", "4a", 0, 0.0204, 0.2503], ["F", "4a", 0, 0.1495, 0.5143], ["F", "4a", 0, 0.2503, 0.7439], ["F", "4a", 0, 0.3021, 0.3279], ["F", "4a", 0, 0.4576, 0.7064], ["F", "8b", 0.1833, 0.4713, 0.4739], ["F", "8b", 0.2246, 0.2222, 0.0609]], "relaxed_in": "r²SCAN", "starting_structure": "a measured one from the Crystallography Open Database"}, "values": {"band_gap_eV": 8.2, "gap_type": "indirect, but nearly direct", "valence_top_at": "zone-boundary point k = (0, 1, 0)", "conduction_bottom_at": "Γ", "least_direct_gap_eV": 8.22, "least_direct_gap_at": "Γ", "band_gap_with_spin_orbit_eV": 8.19, "least_direct_gap_with_spin_orbit_eV": 8.2}, "ground_state": {"method": "r²SCAN", "program": "dft", "energy_above_hull_meV_per_atom": 3, "band_gap_eV": 6.92, "band_gap_with_spin_orbit_eV": 6.91, "magnetic_order": "none"}, "notes_on_the_results": {"on_the_method": {"known_error": "In our tests on 19 halides to which it gave over 6 eV, HSE06 was 2 eV narrower than the measured gap on average."}}, "run_times": {"this_property": ["HSE06 single point with band energies (30 atoms, 16 k-points, bands at 3 k-points): 29 s on 16 vCPUs (AMD EPYC).", "HSE06 single point (30 atoms, 12 k-points): 22 s on 16 vCPUs (AMD EPYC).", "HSE06+SOC single point (30 atoms, 12 k-points): 90 s on 32 vCPUs (AMD EPYC).", "Together these used 62 vCPU-minutes."]}}